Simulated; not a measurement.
{"formula": "Mg2CdS3", "space_group": "Fdd2", "property": "barrier to an ion's migration", "of": {"ion": "Mg", "charge": 2, "mechanism": "interstitial", "path": "the easiest"}, "method": {"name": "HSE06 in a supercell, on paths from nudged elastic bands in the learned potential PET-MAD", "program": "The DFT code, with UPET 0.3.1 and ASE 3.30 for the paths", "known_error": "In our tests on 21 barriers of charged defects in insulators, nearly all of them vacancies, HSE06 missed the measured one by 0.16 eV on average and was too low in 17, where r²SCAN missed by 0.13 eV."}, "notes": ["The barrier is the least energy, above the lowest form of one isolated interstitial, at which the hops that were found join into an endless path. The energy to make the interstitial, its binding to other defects, and zero-point motion are left out.", "The supercell has 72 atoms and repeats every 11.5 Å, with the crystal's lattice held. The interstitial is made by adding Mg²⁺, against a uniform background charge, so no polaron goes with it. The lattice is r²SCAN's, and HSE06's own could give another barrier. The potential has no notion of charge, so its own energies may be those of another charge.", "The potential's own figures, the hops' lengths, the neighbours at the saddle and the size corrections come from structures that the learned potential PET-MAD relaxed and DFT didn't. The potential was trained on r²SCAN, and has no notion of charge.", "Each energy has its own size correction, for the strain between the defect and its periodic copies, which the potential finds in a cell of 288 atoms.", "HSE06 samples the supercell's whole zone with one special k-point.", "The search follows a limited number of forms and hops, and can miss a lower path.", "Fixed settings of the search for hops, unless a run says otherwise: BFGS relaxes the defect's forms to 0.015 eV/Å or for 150 steps, whichever comes first. Each hop is first relaxed halfway along, in up to 5 of the roomiest ways past the atoms in between. Only hops that may bear on a barrier, and a few more, get a band, by one of those ways. Another way gets one only if its middle lies below that band's top, so a lower way can be missed. A band starts with 5 to 9 images between its ends, and has springs of 1 eV/Å² and the improved tangent. FIRE moves it to 0.3 eV/Å or for 25 steps, and then, with its top image climbing and looser limits for the others, to 0.04 eV/Å or for 80 steps. A band that passes a resting place is split there. A top image that hasn't settled is then moved on its own, by BFGS. A hop is given up if its ends relax to other places, if over 0.12 eV/Å is left on its top image, or if an atom jumps over 2.2 Å between images. In a larger cell BFGS relaxes each form and saddle to 0.01 eV/Å or for 110 steps, with a saddle kept from moving along its unstable mode, or along its band if none is found. It counts as lost there if its fastest atom's distance to one of its 4 nearest neighbours changes by over 0.3 Å. Any band still running 120 minutes into the search is stopped, and so is any relaxation at 180 minutes.", "Fixed settings of the denser bands in PET-MAD: up to 12 hops that still have no saddle, and may decide the easiest path or the barrier that was asked for, get such bands from two starts, and keep the lower. Those have 7 to 35 images between their ends, whatever number the run has set, and springs of 5 eV/Å². FIRE moves them whole for up to 250 steps, and only then do their top images climb, by BFGS. They are given up 220 minutes into the search, and in this potential the search's other two limits on time are 180 minutes longer than usual.", "Fixed settings of DFT's correction of a hop: it takes up to 10 quasi-Newton steps, which start from the potential's force constants and move no atom over 0.2 Å. They end once the next is predicted to change the energy by under 0.02 eV, or 0.06 after the last that is allowed, and that change is added. A saddle whose first forces reach 0.15 eV/Å (rms) is also tested by a step off it, if any step is left. HSE06 takes its own such steps after the semilocal functional's, from that one's geometry and force constants wherever it has settled the cell.", "The remaining notes are on the crystal's structure and ground state.", "The gap in r²SCAN is typically 20 to 30% too narrow, by our tests."], "caution": "Some of these results are doubtful; see the notes after them.", "structure": {"cell": {"a": 8.102, "b": 24.308, "c": 11.464}, "sites": [["Mg", "8a", 0, 0, 0], ["Mg", "8a", 0, 0, 0.4994], ["Mg", "16b", 0.0008, 0.166, 0.4989], ["Cd", "16b", 0.0007, 0.3319, 0.4992], ["S", "16b", 0.0003, 0.2464, 0.3703], ["S", "16b", 0.0077, 0.0814, 0.8751], ["S", "16b", 0.0073, 0.4171, 0.8775]], "relaxed_in": "r²SCAN", "starting_structure": "a calculated one from the Alexandria database"}, "values": {"barrier_eV": 0.98, "path_crosses_the_crystal": "along a", "hops_calculated_in_DFT": [{"between": "form E and form E", "atoms_move_by_Å": [2.51, 2.51], "saddle_above_the_lowest_form_eV": 0.93}, {"between": "form A and form F", "length_Å": 2.35, "direction": "along ⟨201⟩", "saddle_above_the_lowest_form_eV": 0.94}, {"between": "form C and form F", "length_Å": 2.36, "saddle_above_the_lowest_form_eV": 0.94}, {"between": "form E and form E", "atoms_move_by_Å": [2.51, 2.51], "saddle_above_the_lowest_form_eV": 0.98}, {"between": "form E and form G", "atoms_move_by_Å": [2.51, 2.51], "saddle_above_the_lowest_form_eV": 1.0}, {"between": "form E and form G", "atoms_move_by_Å": [2.52, 2.5], "saddle_above_the_lowest_form_eV": 1.02}, {"between": "form E and form G", "atoms_move_by_Å": [2.51, 2.51], "saddle_above_the_lowest_form_eV": 1.02}, {"between": "form B and form E", "length_Å": 2.46, "direction": "along ⟨201⟩", "saddle_above_the_lowest_form_eV": 1.03}, {"between": "form E and form G", "atoms_move_by_Å": [2.52, 2.5], "saddle_above_the_lowest_form_eV": 1.03}, {"between": "form C and form E", "length_Å": 2.47, "saddle_above_the_lowest_form_eV": 1.04}, {"between": "form G and form G", "atoms_move_by_Å": [2.5, 2.5], "saddle_above_the_lowest_form_eV": 1.05}, {"between": "form A and form G", "length_Å": 2.46, "direction": "along ⟨201⟩", "saddle_above_the_lowest_form_eV": 1.05}, {"between": "form B and form G", "length_Å": 2.44, "saddle_above_the_lowest_form_eV": 1.05}, {"between": "form D and form E", "length_Å": 2.46, "direction": "along ⟨201⟩", "saddle_above_the_lowest_form_eV": 1.06}, {"between": "form E and form F", "atoms_move_by_Å": [2.54, 2.52], "saddle_above_the_lowest_form_eV": 1.06}, {"between": "form E and form F", "atoms_move_by_Å": [2.53, 2.51], "saddle_above_the_lowest_form_eV": 1.08}, {"between": "form F and form G", "atoms_move_by_Å": [2.54, 2.5], "saddle_above_the_lowest_form_eV": 1.09}, {"between": "form E and form F", "atoms_move_by_Å": [2.53, 2.51], "saddle_above_the_lowest_form_eV": 1.11}, {"between": "form F and form G", "atoms_move_by_Å": [2.54, 2.5], "saddle_above_the_lowest_form_eV": 1.12}, {"between": "form F and form F", "atoms_move_by_Å": [2.53, 2.53], "saddle_above_the_lowest_form_eV": 1.13}], "energy_above_the_lowest_form_eV": {"form A": 0.0, "form B": 0.02, "form C": 0.03, "form D": 0.1}, "neighbours_of_the_ion_that_moves_farthest": {"at_the_limiting_saddle": "3 S at 2.36 to 2.50 Å, 2 more S at 3.10 to 3.14 Å and 1 Cd at 3.16 Å", "nearest_other_atom_there": "Mg at 3.00 Å", "nearest_S_there_had_they_not_moved": "2.20 to 2.58 Å"}, "size_correction_in_the_barrier_eV": 0.01, "by_the_learned_potential_alone": {"barrier_eV": 1.05, "energies_along_the_limiting_hop_without_size_correction_eV": [0.62, 0.87, 1.04, 1.04, 1.03, 0.86, 0.63], "limiting_hop_bows_by_Å": 0.2}}, "ground_state": {"method": "r²SCAN", "program": "dft", "energy_above_hull_meV_per_atom": 21, "magnetic_order": "none"}, "notes_on_the_results": {"notes": ["As the potential relaxes it, without DFT, the interstitial can rest in several forms. Form A is at (0.25, 0.08, 0.00), with 4 S at 2.41 Å, 2 Cd at 3.10 Å and 4 Mg at 3.09 Å. Form B, which is 0.02 eV higher, is at (0.50, 0.00, 0.25), with 4 S at 2.41 Å, 2 Cd at 3.11 Å and 4 Mg at 3.08 Å. Form C, which is 0.03 eV higher, is at (0.01, 0.16, 0.24), with 4 S at 2.41 Å, 2 Cd at 3.10 Å and 4 Mg at 3.07 to 3.11 Å. Form D, which is 0.11 eV higher, is at (0.00, 0.00, 0.25), with 4 S at 2.41 Å, 2 Cd at 3.12 Å and 4 Mg at 3.08 Å. Form E, which is 0.62 eV higher, is at (0.25, 0.00, 0.37), with 6 S at 2.66 to 2.71 Å, 1 Cd at 2.85 Å and 3 Mg at 2.85 Å. Form F, which is 0.67 eV higher, is at (0.24, 0.34, 0.37), with 6 S at 2.63 to 2.75 Å, 2 Cd at 2.88 Å and 2 Mg at 2.88 Å. Form G, which is 0.68 eV higher, is at (0.26, 0.33, 0.88), with 6 S at 2.65 to 2.73 Å, 1 Cd at 2.85 Å and 3 Mg at 2.85 Å.", "For the lowest interstitial, the limiting saddle, the other forms and the other saddles, DFT's energy is that of a structure which the potential relaxed and DFT didn't, since DFT's forces on it were already small.", "For comparison, r²SCAN by the DFT code puts the limiting saddle 0.99 eV above the same form of the interstitial, with the same correction for the cell's size, where HSE06 has 0.98. r²SCAN's forces were already small for the interstitial and the saddle, which it left as the potential had relaxed them.", "On the interstitial and the saddle as the potential had relaxed them, HSE06 found forces of 0.06 and 0.05 eV/Å (rms), for which the change from relaxing, under 0.02 eV, was only estimated.", "Of 26 candidate hops, the potential has a finished band for 23. With no correction for the cell's size, it has the limiting hop's top at 1.04 eV. The lowest hops that this calculation left to the potential are one from form G to form G, in which 2 atoms move together, by 2.51 and 2.51 Å, with its top at 1.13 eV; one from form A to form G, of 2.47 Å, at 1.16 eV; one from form C to form F, of 2.53 Å along ⟨201⟩, at 1.16 eV. Those with no finished band include one from form D to form F, of 2.54 Å, whose roughly relaxed middle lies at 1.20 eV.", "HSE06's barrier was sought only for the easiest path. In the semilocal functional, the easiest path takes 0.99 eV, and joining hops into one network in all three directions takes 1.03 eV, by a calculation that rests partly on structures which only the potential relaxed.", "In the supercell the potential has 1.04 eV for the saddle that limits its own easiest path, and on the same structures, with no atom moved, a second potential, PET-OMat, has 0.90 eV."]}, "run_times": {"this_property": ["HSE06 single point, 25 runs: from 27 s (24 atoms, 9 k-points) to 1.7 min (73 atoms, 1 k-point, charged cell) on 16 vCPUs (AMD EPYC), summing to 32 min.", "r²SCAN single point, 25 runs: from 12 s (24 atoms, 9 k-points) to 32 s (73 atoms, 1 k-point, charged cell) on 4 vCPUs (AMD EPYC), summing to 11 min.", "The learned potential PET-MAD, relaxations and nudged elastic bands for an interstitial's hops, then single points of the smaller cell in PET-OMat (73 atoms, at least 23 paths, minima and saddles relaxed again with 289 atoms): 7.4 min on 16 vCPUs (Intel Xeon).", "The learned potential PET-MAD, finite-difference Hessian to precondition DFT's steps, 24 runs (73 atoms): 43 to 82 s each on 4 vCPUs, summing to 20 min.", "Together these used 12 vCPU-hours."]}}